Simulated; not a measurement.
{"formula": "Ba5Ti4MoO15", "space_group": "Cmmm", "property": "surface energy and work function", "of": {"face": "(0 1 0)", "terminations": ["half a plane of O, with BaTiO at 1.41 Å, 2 O at 2.82 Å, BaTiO at 4.24 Å, 2 O at 5.65 Å, BaTiO at 7.06 Å, 2 O at 8.48 Å and BaMoO at 9.92 Å beneath it as cut", "half a plane of O, with BaTiO at 1.41 Å, 2 O at 2.83 Å and BaMoO at 4.27 Å beneath it as cut"]}, "method": {"name": "r²SCAN on a slab", "program": "dft", "known_error": "In our r²SCAN tests on four faces of Fe and Ni, work functions were 0.25 to 1.0 eV too low, and Fe's mean surface energy matched measurement; other magnets' are untested."}, "notes": ["The slab was started in the crystal's magnetic order, and no other was tried at the face.", "The surface stress is rough: in our test on one face of a metal, it went from 0.8 to 1.9 N/m with the mesh and the thickness.", "The moments are sizes, for each element's outermost atoms, however deep those lie. Each is within a sphere whose radius is about 0.4 of its atom's shortest bond, so a change in that bond at the face changes the value by that alone.", "The cut leaves half of one plane on each side, and a face that ends in a whole plane can have very different values.", "The cut breaks 26.5 Ba–O (2.79 to 2.84 Å) and 8.8 Ti–O (2.00 to 2.01 Å) bonds per nm², for the two new faces together.", "The slab's two sides differ, so its energy and stress are their means, and any pair of numbers is in the order of the terminations.", "In r²SCAN+U (U = 1.4 eV on Ti and 2.7 eV on Mo) the crystal is a metal. Here it's relaxed and cut without the U, which our slabs keep only for closed shells, or for magnets with a clear gap. The slab's d or f electrons may still have settled in other orbitals than the crystal's, which isn't checked directly.", "The slab's atoms weren't shaken in DFT, so any distortion that orders the orbitals at the face may have been missed. In our tests with a U on six faces whose ions have a choice of orbitals, shaking lowered two surface energies, by 12 and 23%.", "The slab is bare and stoichiometric. A learned potential (PET-OMat) chose its cut and starting positions, from which r²SCAN relaxed it, with its middle held. A reconstruction may have been missed, and no other thickness was tried.", "The remaining notes are on the crystal's structure and ground state.", "Without a U, r²SCAN can turn an insulating oxide or halide with moments into a metal.", "r²SCAN can give a metal moments that are too large, or that the real one lacks, and can choose the wrong order."], "caution": "Some of these results are doubtful; see the notes after them.", "values": {"mean_surface_energy_J_per_m2": 1.25, "work_function_eV": [4.21, 3.91], "mean_tensile_surface_stress_averaged_over_directions_N_per_m": -0.4, "outer_atoms_move_out_from_slab_middle_A": [{"O": -0.24}, {"O": -0.24}], "moment_within_spheres_of_topmost_atoms_μB": [{"Mo": 0.92}, {"Mo": 0.92}], "their_moment_within_spheres_in_the_crystal_μB": [{"Mo": 0.89}, {"Mo": 0.89}]}, "structure": {"cell": {"a": 5.675, "b": 28.397, "c": 3.991}, "sites": [["Ba", "2a", 0, 0, 0], ["Ba", "4i", 0, 0.2003, 0], ["Ba", "4i", 0, 0.398, 0], ["Ti", "4j", 0, 0.1005, 0.5], ["Ti", "4j", 0, 0.2997, 0.5], ["Mo", "2c", 0.5, 0, 0.5], ["O", "2b", 0.5, 0, 0], ["O", "4f", 0.25, 0.25, 0.5], ["O", "4i", 0, 0.1003, 0], ["O", "4i", 0, 0.2998, 0], ["O", "8q", 0.2474, 0.0509, 0.5], ["O", "8q", 0.2491, 0.3495, 0.5]], "relaxed_in": "r²SCAN", "starting_structure": "a calculated one from the Materials Project", "slab": {"atoms": 50, "thickness_A": 14.2, "surface_cell": {"a": 3.99, "b": 11.35, "gamma": 90.0}}}, "ground_state": {"method": "r²SCAN", "program": "dft", "energy_above_hull_meV_per_atom": 5, "magnetic_order": "antiferromagnetic"}, "notes_on_the_results": {"notes": ["Those differ slightly, which adds to the error of any difference between the runs, and can by itself fail a check.", "Another cut of this face gives 1.22 J/m², as the mean of its two sides.", "The remaining notes are on the crystal's structure and ground state.", "The ground state's Fermi level lies about 0.9 eV above a gap of about 1.2 eV, with 4 electrons between them for every 50 atoms."]}, "run_times": {"this_property": ["The learned potential PET-OMat, first guess at the structure, which DFT may not use (50 atoms): 15 s on 4 vCPUs (AMD EPYC).", "The learned potential PET-OMat, screening and relaxations of candidate slabs, 4 runs: from 83 s (at most 96 atoms, 1 face) to 5.9 min (at most 173 atoms, 6 faces) on 16 vCPUs (AMD EPYC), summing to 11 min.", "r²SCAN relaxation in a fixed cell (150 atoms, 12 k-points, spin-polarised, cell with vacuum, 7 steps): 37 min on 32 vCPUs (Intel Xeon).", "r²SCAN relaxation in a fixed cell, 5 runs (50 atoms, spin-polarised, cell with vacuum): from 2.0 min (40 k-points, 7 steps) to 3.8 min (30 k-points, 9 steps) on 16 vCPUs (AMD EPYC), summing to 14 min.", "r²SCAN single point, with its SCF unconverged (150 atoms, 20 k-points, spin-polarised, cell with vacuum): 3.6 h on 32 vCPUs (Intel Xeon).", "r²SCAN single point, out of memory (150 atoms, 20 k-points, spin-polarised, cell with vacuum): 5 s on 32 vCPUs (Intel Xeon).", "r²SCAN single point (150 atoms, 20 k-points, spin-polarised, cell with vacuum): 53 min on 32 vCPUs (AMD EPYC).", "r²SCAN single point, 7 runs (50 atoms, spin-polarised): from 1.7 min (70 k-points, cell with vacuum) to 7.2 min (380 k-points) on 16 vCPUs (AMD EPYC), summing to 24 min.", "r²SCAN relaxation in a fixed cell, with its SCF unconverged, 2 runs (150 atoms, 12 k-points, spin-polarised, cell with vacuum, 3 steps): 6.5 to 8.4 h each on 32 vCPUs (Intel Xeon).", "r²SCAN relaxation in a fixed cell, out of memory (150 atoms, 12 k-points, spin-polarised, cell with vacuum): 6 s on 32 vCPUs (Intel Xeon).", "Together these used 653 vCPU-hours.", "These runs were for 6 cuts of its faces together."]}}